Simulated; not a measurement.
{"formula": "LaMnC2", "space_group": "Amm2", "property": "orbital make-up of the electronic states", "method": {"name": "r²SCAN, with Löwdin's projections of the states", "program": "our DFT code", "known_error": "In our tests on 61 crystals, our DFT code and VASP agreed within 0.05 eV on a centre and 1 point on a share nine times in ten, but another choice of orbitals often changes a share by 10 to 60% of itself, and typically moves a centre by 0.1 eV, or by 0.3 for an early metal's d and 0.7 for a metal's p."}, "notes": ["Our DFT code projects the states on free atoms' orbitals, made orthogonal by Löwdin's method, and our own script averages over energy, so counts and shares are approximate.", "A shell's centre is the mean energy of the middle 80% of its filled states, over all its element's atoms, and its marks are the means around their 10% and 90% points. Its count includes its share of the bonds, so a formally empty shell has one too.", "Energies are from the Fermi level, and states are counted down to −12 eV, or −17 for La 5d and C 2p. A shell may have gaps between its marks, so its centre is a mean and needn't be a level. Weight in a distant band can pull a mark far out, and the centre too.", "Densities of states are of both spins, and are converged to about 5%, except beside narrow peaks and in dips. Those at the Fermi level are averaged over about 0.1 eV, so beside a steep edge they take in its tail.", "The rest of the states lies in shells that aren't named, such as most elements' outer s, or in no orbital, as between the atoms. Most metals' empty p shells aren't projected on, so their neighbours' counts and shares take in part of that weight.", "The d shell of La is wide enough to take in part of the neighbours' states, so its weight in the filled states and at the Fermi level can be too high.", "The f shell of La is empty in the free atom, so its count is mixed in from other states, and its weight in the filled states and at the Fermi level depends much on the projection.", "The remaining notes are on the crystal's structure and ground state.", "r²SCAN can give a metal moments that are too large, or that the real one lacks, and can choose the wrong order."], "structure": {"cell": {"a": 4.009, "b": 4.7, "c": 6.217}, "sites": [["La", "2a", 0, 0, 0], ["Mn", "2b", 0.5, 0, 0.4052], ["C", "4e", 0.5, 0.1495, 0.7148]], "relaxed_in": "r²SCAN", "starting_structure": "a calculated one from the Alexandria database"}, "values": {"filled_shells": {"La 5d": {"electrons_per_atom": 2.0, "centre_eV": -3.22, "lower_mark_eV": -9.1, "upper_mark_eV": -0.7}, "La 4f": {"electrons_per_atom": 0.2, "centre_eV": -2.12, "lower_mark_eV": -5.9, "upper_mark_eV": -0.4}, "Mn 3d": {"electrons_per_atom": 5.5, "centre_eV": -2.74, "lower_mark_eV": -5.4, "upper_mark_eV": -1.0}, "C 2p": {"electrons_per_atom": 3.2, "centre_eV": -4.55, "lower_mark_eV": -9.4, "upper_mark_eV": -1.4}}, "states_at_the_fermi_level_per_eV_per_atom": 0.23, "mean_states_per_eV_per_atom_in_ranges_from_the_fermi_level": {"−1.5 to 0 eV": 0.44, "−0.3 to 0 eV": 0.23, "0 to 0.3 eV": 0.26, "0 to 1.5 eV": 0.51}, "shares_at_the_fermi_level_percent": {"La 5d": 35, "Mn 3d": 30, "C 2p": 19, "La 4f": 4, "the rest": 11}, "states_at_the_fermi_level_per_eV_per_atom_of_its_element": {"La 5d": 0.32, "La 4f": 0.04, "Mn 3d": 0.28, "C 2p": 0.088}}, "ground_state": {"method": "r²SCAN", "program": "our DFT code", "energy_above_hull_meV_per_atom": 4, "magnetic_order": "ferromagnetic"}, "notes_on_the_results": {"notes": ["Within 1.5 eV of the Fermi level the density of states, per eV and atom and averaged over about 0.1 eV, is highest (0.89) at +1.40 eV. Within 1.5 eV of the Fermi level it is lowest (0.23) at −0.05 eV."]}, "run_times": {"this_property": ["Our DFT code, r²SCAN single point with density of states (4 atoms, 900 k-points, 5,184-point k-mesh for the density of states, spin-polarised): 32 s on 16 vCPUs (AMD EPYC)."]}}